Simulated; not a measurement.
{"property": "binding energies and charge levels of a defect pair", "host": "wurtzite GaN", "formula": "GaN", "space_group": "P6_3mc", "defect": "Zn on a site of Ga next to an interstitial H", "symbol": "Zn_Ga–H_i", "method": "The defects' values and the gaps are calculated by DFT, and not measured. The main ones are the hybrid HSE06's, with r²SCAN's beside them where those were obtained. The program is the DFT code, a plane-wave PAW code, at 420 eV, with one mean-value k-point in each supercell. In every functional the cell is held at r²SCAN's lattice, and the host's sites and the distances between them are r²SCAN's. At each charge r²SCAN relaxed many starts in the small cell (sites, bonds made or broken, spins and random moves), and the best of those in the main cell. HSE06 then relaxed the best few at the charges that might be stable, with further starts where a carrier might settle on one atom. Charged cells have Kumagai and Oba's correction (Phys. Rev. B 89, 195205), by our own code, with the static permittivity. Band edges are the perfect crystal's in the same functional, a hybrid's from a coarse mesh plus r²SCAN's change to a fine one, and they aren't shifted to the measured gap. As a check of the size, r²SCAN's lowest structures were relaxed again in the large cell. There is no spin–orbit coupling, dispersion term or vibrational energy. Each run's spin is collinear and fixed. Open shells with no net spin were tried only on dangling bonds in a covalent crystal, or where some moments had turned over by themselves. Holes on separate anions were mostly tried only with parallel spins, so their net spin is undecided.", "known_error": "Against 60 measured levels of pairs, most of them in Si and none a deep one in an oxide, this method's HSE06 missed by 0.09 eV on average and by at most 0.42, so close levels or spins may be in the wrong order, and 14 of the 60 came out metastable or at or beyond a band's edge. Against 18 measured binding energies HSE06 missed by 0.21 eV on average and by at most 0.74, nearly always binding too strongly. Other functionals' values weren't checked against measurements. Levels in wide-gap oxides and nitrides are probably less sure, since they move with the share of exact exchange. The large cell moved about 95% of r²SCAN's levels and bindings by 0.09 eV or less, though it tends to move a layered host's further. Searching 61 defects again, with three times the random moves, found a lower state in HSE06 for 5 of them, by 0.2 to 0.5 eV, and at 7 of 183 stable charges.", "definitions": "The two parts are nearest neighbours of their kinds of site, and an interstitial lies beside its partner or on an atom beside it. A binding energy is the separate parts' energy less the pair's, so it's positive where they attract. At a fixed charge the parts share it in the cheapest way that their counted states allow, which may leave a hole (h⁺) or an electron (e⁻) to the crystal. At a given Fermi level each has its own stable charge, and electrons come and go at that level. A neutral defect is the lowest of its neutral state and its charged ones with their carriers given to the crystal, at the band's edge or self-trapped. Each charge has the lowest sites, shape and spin that were found for it, so a level may join states on unlike sites. Levels are thermodynamic. Stable charges, structures and unlabelled values are HSE06's. A level at or just beyond an edge is of a localised state, and may lie inside the real gap, above all where HSE06's is too narrow. Another functional's values are for the same charges, from its own valence band, and may lie outside its own gap. They're left out where no such state was obtained in it, or its lowest isn't counted. A state isn't counted if a carrier has over 30% of its weight spread on the far half of the atoms, so shallow, hydrogen-like levels are missing, and such a donor or acceptor shows as charged across the gap. Nor is one in which the host breaks down at an extreme charge, by joining its anions with more holes than the parts bring or by further atoms leaving their sites, though most that have a milder charge's shape do count, as do most pairs with v_O at +2. Such states weren't searched in full. A state's energy is its cell's less the perfect cell's, with its electrons exchanged at the valence band's top and no reservoir for its atoms. Its nearest atoms are in Å from its middle. An atom's moment is the spin in its share of the cell, which can be a neighbour's dangling bond's. A small v is a vacancy.", "notes_with_values_in_HSE06_unless_they_name_another_method": [], "band_gap_eV": {"HSE06": 3.2, "r2SCAN": 2.35}, "binding_energies": {"at_fixed_charge": [{"reaction": "Zn_Ga(-1) + H_i(+1) → Zn_Ga–H_i(0)", "binding_eV": {"HSE06": 1.3, "r2SCAN": 1.32, "r2SCAN_in_the_large_cell": 1.32}}], "by_fermi_level_in_HSE06": [{"fermi_level": "the valence band's top", "reaction": "Zn_Ga(0) + H_i(+1) + e⁻ → Zn_Ga–H_i(0)", "binding_eV": {"HSE06": 0.96}}, {"fermi_level": "mid-gap", "reaction": "Zn_Ga(-1) + H_i(+1) → Zn_Ga–H_i(0)", "binding_eV": {"HSE06": 1.3}}, {"fermi_level": "the conduction band's bottom", "reaction": "Zn_Ga(-1) + H_i(-1) → Zn_Ga–H_i(0) + 2 e⁻", "binding_eV": {"HSE06": 0.57}}], "between_neutral_defects_in_HSE06": {"binding_eV": {"HSE06": 4.16}, "with_their_carriers_in_the_crystal": ["H_i(+1)"]}}, "stable_charges_in_HSE06": [0], "charge_transition_levels": [], "parts_alone": {"Zn_Ga": {"stable_charges_in_HSE06": [0, -1], "charge_transition_levels": [{"transition": "(0/-1)", "above_valence_band_eV": {"HSE06": 0.34, "r2SCAN": 0.2, "r2SCAN_in_the_large_cell": 0.19}, "below_conduction_band_in_HSE06_eV": 2.86}]}, "H_i": {"stable_charges_in_HSE06": [1, -1], "charge_transition_levels": [{"transition": "(+1/-1)", "above_valence_band_eV": {"HSE06": 2.83, "r2SCAN": 2.22, "r2SCAN_in_the_large_cell": 2.22}, "below_conduction_band_in_HSE06_eV": 0.37}], "levels_of_metastable_charges_between": [{"transition": "(0/-1)", "above_valence_band_eV": {"HSE06": 2.01, "r2SCAN": 1.48}, "below_conduction_band_in_HSE06_eV": 1.18}]}}, "states": [{"method": "HSE06", "charge": 0, "stable_for_fermi_levels_eV": [0.0, 3.2], "net_spin_μB": 0, "structure": "One H lies between the sites, with 1 N at 1.01 Å. One Zn lies 0.63 Å from a 4-fold site of Ga, with 1 H at 1.84 Å and 3 N at 1.94 Å. Those two atoms are 1.84 Å apart.", "energy_eV": {"HSE06": 450.137}, "of_which_Kumagai_Oba_correction_eV": 0, "nearest_atoms": ["H 0.00 0.00 0.92", "Zn 0.00 0.00 -0.92", "N 0.00 0.00 1.93", "N -1.68 -0.97 -0.99", "N 1.68 -0.97 -0.99", "N 0.00 1.94 -0.99", "Ga 0.00 1.90 2.36", "Ga -1.65 -0.95 2.35", "Ga 1.65 -0.95 2.36", "N 0.00 0.00 -3.50"], "next_state_found": {"method": "HSE06", "higher_by_eV": {"HSE06": 0.06}, "net_spin_μB": 0, "structure": "One Zn lies 0.60 Å from a 4-fold site of Ga, with 1 H at 1.83 Å and 3 N at 1.93 Å. One H lies between the sites, with 1 N at 1.01 Å. Those two atoms are 1.83 Å apart."}}, {"method": "HSE06", "charge": -2, "stable_for_fermi_levels_eV": null, "net_spin_μB": 0, "structure": "One Zn lies on a 4-fold site of Ga, with 4 N at 2.02 to 2.04 Å. One H lies between the sites, with 3 Ga at 1.81 to 1.84 Å. Those two atoms are 2.64 Å apart.", "energy_eV": {"HSE06": 457.454}, "of_which_Kumagai_Oba_correction_eV": 0.665}], "search": {"charges_tried": [-2, -1, 0, 1, 2], "r2SCAN_relaxations_in_the_small_cell": 280, "r2SCAN_relaxations_in_the_main_cell": 19, "HSE06_relaxations": 7}, "host_crystal": {"lattice": "relaxed in r²SCAN", "primitive_cell_Å": ["3.1830 0.0000 0.0000", "-1.5915 2.7566 0.0000", "0.0000 0.0000 5.1833"], "atoms_Å": ["Ga 0.0000 1.8377 0.0001", "Ga 1.5915 0.9189 2.5917", "N 0.0000 1.8377 1.9530", "N 1.5915 0.9189 4.5447"], "static_permittivity_in_r2SCAN_xx_yy_zz": [9.6, 9.6, 10.6], "supercells": {"small": {"atoms": 72, "nearest_image_Å": 9.9}, "main": {"atoms": 156, "nearest_image_Å": 12.6, "matrix": [[3, -1, 1], [-2, -3, 2], [1, -2, -2]], "k_point": [0.23, 0.27, 0.25]}, "large": {"atoms": 312, "nearest_image_Å": 16.4}}}, "run_times": ["search of many r²SCAN relaxations, four at a time, in the small cell, 9 runs (72 to 73 atoms): 686 to 1,285 s each on 16 vCPUs (AMD EPYC).", "r²SCAN relaxation, in the main cell, 20 runs: 49 to 361 s each on 8 vCPUs (AMD EPYC).", "HSE06 band edges, in the primitive cell (4 atoms): 11 s on 32 vCPUs (AMD EPYC).", "r²SCAN band edges, in the primitive cell, 2 runs (4 atoms): 6 to 9 s each on 32 vCPUs (AMD EPYC).", "HSE06 relaxation, in the main cell, 8 runs: 6 to 18 s each on one H100.", "r²SCAN relaxation, in the large cell: 58 s on 32 vCPUs (AMD EPYC).", "r²SCAN relaxation, in the large cell: 5 s on one H100."]}